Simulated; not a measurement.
{"formula": "BaAg2SnSe4", "space_group": "Ama2", "property": "spin–orbit splittings at the band edges", "method": {"name": "r²SCAN with spin–orbit coupling", "program": "dft", "known_error": "In our tests on 11 semiconductors with no atom heavier than tellurium, r²SCAN's split-off energies were typically 5% under the measured ones (in Carrier and Wei, arXiv:cond-mat/0403409), while its gaps are usually too narrow, and its spin splittings have had only one test against measurement (Sakano et al., arXiv:1205.3005)."}, "notes": ["The bands, and so the gap, were made self-consistent with spin–orbit coupling, with no atom moved.", "Coordinates of k are in the reciprocal axes of the conventional cell.", "The remaining notes are on the crystal's structure and ground state.", "r²SCAN+rVV10 puts Cu's and Ag's filled d levels too high, so such a compound's gap is typically 0.6 to 1.1 eV too narrow, and can close."], "values": {"r²SCAN_gap_without_the_coupling_eV": 1.03, "r²SCAN_gap_with_the_coupling_eV": 1.03, "valence_top_at": "zone-boundary point k = (0, 1, 0)", "conduction_bottom_at": "Γ", "valence_spin_splitting_meV": 0, "valence_spin_splitting_coefficient_α_eV_Å": 0.14, "conduction_spin_splitting_meV": 0, "conduction_spin_splitting_coefficient_α_eV_Å": 0.05}, "measured": ["Measured on Ag2BaSnSe4 (orthorhombic, I222): band gap 1.42 eV."], "structure": {"cell": {"a": 11.717, "b": 11.24, "c": 6.947}, "sites": [["Ag", "8c", 0.1302, 0.2054, 0], ["Ba", "4a", 0, 0, 0.4171], ["Sn", "4b", 0.25, 0.355, 0.5006], ["Se", "4b", 0.25, 0.0475, 0.1976], ["Se", "4b", 0.25, 0.4063, 0.1479], ["Se", "8c", 0.0767, 0.2493, 0.6412]], "relaxed_in": "r²SCAN+rVV10", "starting_structure": "a calculated one from the Open Quantum Materials Database"}, "ground_state": {"method": "r²SCAN+rVV10", "program": "dft", "energy_above_hull_meV_per_atom": 12, "magnetic_order": "none"}, "notes_on_the_results": {"notes": ["Without the coupling, neither edge is a threefold level that lies clear of the other bands, so no split-off energy is given.", "Spins at the valence edge: the band's two branches lie within 1 meV of each other. Near the zone-boundary point k = (0, 1, 0) they part by 2αk, with a linear coefficient α of 0.14 eV Å along [1 0 0] and next to nothing across it. The spins keep mostly to one axis, along [0 1 0]. Their component along it makes up 97% of their squared length, with each direction of k weighted by its splitting squared. Rashba's pattern makes up 68% of the spins' squared length, with the same weights.", "Spins at the conduction edge: the band's two branches lie within 1 meV of each other. Near Γ they part by 2αk, with a linear coefficient α of 0.05 eV Å along [1 0 0], under 0.05 along [0 1 0], and next to nothing at right angles to both. The spins circle round the point at right angles to k, in Rashba's pattern. Their component along any one axis makes up at most 66% of their squared length, with each direction of k weighted by its splitting squared. Rashba's pattern makes up 97% of the spins' squared length, with the same weights.", "The remaining notes are on the crystal's structure and ground state.", "The crystal lies 12 meV per atom above another structure of this formula, a measured one (COD 4000566) in space group I222."]}, "run_times": {"this_property": ["r²SCAN single point, 2 runs (16 atoms): 19 s (24 k-points) and 51 s (108 k-points) on 4 vCPUs (AMD EPYC).", "r²SCAN single point with band energies (16 atoms, 24 k-points, bands at 44 k-points): 23 s on 16 vCPUs (AMD EPYC).", "r²SCAN single point with band energies (16 atoms, 24 k-points, bands at 8 k-points): 23 s on 4 vCPUs (AMD EPYC).", "r²SCAN+SOC single point with band energies (16 atoms, 24 k-points, with a search for the band edges over many further k-points): 2.3 min on 16 vCPUs (AMD EPYC).", "Together these used 49 vCPU-minutes."]}}